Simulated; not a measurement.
{"formula": "CdZnSe2", "space_group": "I-42d", "property": "vacancy", "of": {"defect": "Se vacancy", "charge": 0}, "method": {"name": "r²SCAN+rVV10 supercell, relaxed in a fixed cell", "program": "dft", "known_error": "In 25 pure metals the vacancy's energy was 0.3 eV from the measured one on average and up to 1.1 eV off, and five vacancies other than O's in compounds with a gap were 0.2 to 1.1 eV too low; no alloy or metallic compound was checked, and of magnetic compounds only two oxides, whose O vacancies were 0.3 and 0.9 eV too high."}, "notes": ["It is in a supercell of 64 atoms that repeats every 11.8 Å.", "In the compound the chemical potential of Se is at most its element's, and wherever it is lower, the vacancy costs less by as much.", "Only the neutral defect was calculated, though in a crystal with a gap a charged one may cost less.", "The remaining notes are on the crystal's structure and ground state.", "The gap in r²SCAN+rVV10 is typically 20 to 30% too narrow, by our tests."], "structure": {"cell": {"a": 5.895, "c": 11.604}, "sites": [["Cd", "4a", 0, 0, 0], ["Zn", "4b", 0, 0, 0.5], ["Se", "8d", 0.278, 0.25, 0.125]], "relaxed_in": "r²SCAN+rVV10", "starting_structure": "a calculated one from the Alexandria database"}, "values": {"formation_energy_with_its_atom_put_in_its_element_eV": 3.18, "the_same_with_no_atom_moved_eV": 4.25, "element_as": "trigonal Se (space group P3_121)", "change_of_net_moment_muB": 0.0}, "ground_state": {"method": "r²SCAN+rVV10", "program": "dft", "energy_above_hull_meV_per_atom": 4, "magnetic_order": "none"}, "notes_on_the_results": {"notes": ["Relaxing moves the nearest atoms: 2 Zn by 0.38 Å outwards on average; 2 Cd by 0.77 Å inwards on average. The only distance that shortens by 0.4 Å or more, to under 3.6 Å, is Cd–Cd, from 4.14 to 2.79 Å.", "The crystal's gap in r²SCAN+rVV10 is 1.36 eV, and the vacancy leaves no level deep in it, and no free electrons or holes. Its filled levels lie in the valence band or near it, so any electrons that it frees lie that low, which doesn't rule out a deep donor.", "A learned potential (PET-OMat) gave DFT its first guess. It also pushed the atoms around this vacancy to look for other minima, and the lowest that it reached in that way led DFT to the same energy as another starting structure. From the undistorted crystal, DFT reached the same energy."]}, "run_times": {"this_property": ["The learned potential PET-OMat, relaxations of a supercell with a vacancy (63 atoms, 1 defect position): 43 s on 16 vCPUs (AMD EPYC).", "r²SCAN+rVV10 relaxation in a fixed cell, 4 runs (9 k-points): from 95 s to 2.4 min (both of those: 63 atoms, 6 steps) on 16 vCPUs (AMD EPYC), summing to 8.1 min.", "r²SCAN+rVV10 single point, 8 runs (63 atoms): from 50 s (9 k-points) to 1.9 min (9 k-points, spin-polarised) on 16 vCPUs (AMD EPYC), summing to 11 min.", "r²SCAN+rVV10 single point, 2 runs (8 atoms): 13 s (72 k-points) and 18 s (128 k-points) on 4 vCPUs (AMD EPYC).", "Together these used 5.3 vCPU-hours.", "Its runs, timed or not, include those on the perfect crystal, but not any shared ones behind its element's energy."]}}